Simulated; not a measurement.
{"formula": "FeNbO4", "space_group": "C2/m", "property": "relaxed structure and formation energy", "method": {"name": "r²SCAN+U (U = 2.5 eV on Fe)", "program": "dft", "known_error": "On oxides and halides with a U in our tests, it missed measured formation enthalpies by 0.03 eV per atom and volumes by 1% on average. Its competing phases and elements may have used any of our builds. Put on one zero, their energies agreed within 0.13 meV per atom in nine of ten, but about one magnetic run in fifty ended in another state."}, "notes": ["A learned potential took the relaxation's first steps, and DFT finished it. No distortion of lower symmetry was looked for, except any that an order of spins or orbitals brings, so the crystal may be unstable against one.", "The hull is built from a list of measured and predicted phases of these elements, in the same method. Most of those were relaxed by a learned potential and then loosely by DFT, which in a few left the potential's cell as it was.", "The energies of the metals with a U, and of O₂, F₂ and Cl₂, each have a shift that is fitted to measured formation enthalpies.", "A label such as O1 counts that element's sites, in the structure's order.", "The formation energy is relative to Fe's fitted energy, bcc Nb and O₂'s fitted energy.", "Its gap is called direct or indirect in the zone of the magnetic cell, which is twice as large as the crystal's primitive cell and folds its bands.", "In our tests on oxides, the gap in r²SCAN with a U missed measured ones by 0.5 eV on average, and was about as often too wide as too narrow.", "r²SCAN+U can choose the wrong magnetic order, or give one to a crystal that really has none."], "values": {"formation_energy_eV_per_atom": -2.473, "energy_above_hull_meV_per_atom": 0, "band_gap_eV": 2.71, "gap_is_direct": false, "least_direct_gap_eV": 2.83, "density_g_per_cm3": 4.6, "volume_Å3_per_atom": 12.81, "magnetic_order": "antiferromagnetic", "kind_of_order_is_decided_in_this_method": true, "net_moment_μB_per_formula_unit": 0.0, "dimensions_of_bonding": 3, "is_polar": false, "nearest_neighbours_Å": {"Nb–O": 1.8, "Fe–O": 1.93}, "neighbours": {"Fe": "6 O at 1.93 to 2.15 Å [FeO₆ octahedron, uneven bonds, angles 77 to 102°]", "Nb": "6 O at 1.80 to 2.31 Å [NbO₆ octahedron, uneven bonds, angles 73 to 108°]", "O1": "2 Nb at 1.88 and 2.31 Å and 1 Fe at 1.96 Å", "O2": "1 Nb at 1.80 Å and 1 Fe at 1.93 Å (Nb–O–Fe 171°)", "O3": "3 Fe (2 at 2.00 and 1 at 2.15 Å) and 1 Nb at 2.15 Å", "O4": "2 Nb at 1.98 Å and 1 Fe at 2.11 Å"}, "shortest_distances_of_other_pairs_Å": {"Fe–Fe": 3.13, "Fe–Nb": 3.21, "Nb–Nb": 3.35}, "lowest_mixture_of_other_formulas": [{"formula": "Nb2O5", "space_group": "C2/c", "share_of_atoms": 0.583, "formation_energy_eV_per_atom": -2.995, "structure_is_from": "the Materials Project"}, {"formula": "Fe2O3", "space_group": "R-3c", "share_of_atoms": 0.417, "formation_energy_eV_per_atom": -1.703, "structure_is_from": "the Materials Project"}], "energy_above_that_mixture_meV_per_atom": -17}, "measured": ["Measured on NbFeO4 (alloy, Pbcn): band gap 2.08 eV (photoelectrochemical spectral response).", "Measured on FeNbO4 (phase not stated): band gap 2.05 eV (indirect, photoelectrolysis quantum efficiency).", "Measured on FeNbO4 (phase not stated): optical gap 2.05 eV (indirect, photoelectrolysis quantum efficiency).", "Measured: volume 12.11 Å³/atom (diffraction)."], "structure": {"cell": {"a": 12.549, "b": 3.838, "c": 6.694, "beta": 107.55}, "sites": [["Fe", "4i", 0.1985, 0, 0.3103], ["Nb", "4i", 0.1032, 0, 0.7279], ["O", "4i", 0.054, 0, 0.3657], ["O", "4i", 0.137, 0, 0.0091], ["O", "4i", 0.2568, 0, 0.6472], ["O", "4i", 0.3651, 0, 0.2988]], "relaxed_in": "r²SCAN+U (U = 2.5 eV on Fe)", "before_relaxation": {"source": "a calculated one from the Materials Project", "space_group": "C2/m", "cell": {"a": 12.594, "b": 3.864, "c": 6.712, "beta": 107.48}, "sites": [["Fe", "4i", 0.1972, 0, 0.3119], ["Nb", "4i", 0.1042, 0, 0.7297], ["O", "4i", 0.0546, 0, 0.3657], ["O", "4i", 0.1377, 0, 0.0146], ["O", "4i", 0.2558, 0, 0.646], ["O", "4i", 0.3642, 0, 0.2983]]}}, "notes_on_the_results": {"notes": ["Through its 6 O, Fe shares edges with 2 Fe and 3 Nb, and corners with 2 Fe (Fe–O–Fe 148°) and 2 Nb. Through its 6 O, Nb shares edges with 3 Fe and 1 Nb, and corners with 2 Fe and 2 Nb (Nb–O–Nb 152°).", "Another structure of this formula, a measured one (COD 2002235) in space group P2/c, lies 1 meV per atom below the crystal, which counts as a tie, and its volume is about 15% smaller.", "Occupations of the d shells' natural orbitals, out of 1 for each spin, with U = 2.5 eV on Fe: Fe, majority 1.00 × 2, 0.99 × 3 and minority 0.26, 0.23, 0.12, 0.08 × 2."]}, "run_times": {"relaxation_and_ground_state": ["The learned potential PET-OMat, first guess at the structure, which DFT may not use (12 atoms): 9 s on 4 vCPUs (AMD EPYC).", "r²SCAN+U single point, 8 runs (12 atoms): from 6 s (72 k-points, light settings) to 12 s (72 k-points, spin-polarised) on 4 vCPUs (AMD EPYC), summing to 71 s.", "r²SCAN+U single point, 12 runs (spin-polarised): from 6 s (24 atoms, 36 k-points, light settings) to 16 s (24 atoms, 144 k-points) on 16 vCPUs, summing to 1.8 min.", "r²SCAN+U relaxation, 2 runs (spin-polarised): 9 s (12 atoms, 72 k-points, 6 steps) and 16 s (24 atoms, 36 k-points, 7 steps) on 16 vCPUs.", "r²SCAN+U single point with band energies, 3 runs (24 atoms, 144 k-points, spin-polarised): from 19 s (bands at 15 k-points) to 37 s (bands at 102 k-points) on 16 vCPUs (AMD EPYC), summing to 84 s.", "Together these used 63 vCPU-minutes."]}}